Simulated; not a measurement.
{"film": "NiSi2", "face": "NiSi₂(111)", "precursor": "Ni(EtCp)2", "co_reactants": ["SiH3N(CH3)2"], "abbreviations": {"EtCpH": "1-ethylcyclopentadiene, C7H10", "EtCp": "ethylcyclopentadienyl, C7H9"}, "about": "A calculated cycle of thermal atomic layer deposition (ALD), in growth on one face of the film itself, so it says nothing of nucleation on another material. Its values are calculated, and use a measurement only where they say so. The precursor and the process may never have been tried, and volatility wasn't calculated. * marks an adsorbed species, (g) a gas and (s) a solid. Formulas show which atoms are joined, and no multiple bonds.", "caveat": "In rev-vdW-DF2's tests of this slab with Cl, CO and an adatom, a finer k-mesh than the energies' moved an energy of adsorption by up to 0.02 eV (2.5%), a wider cell (where the site was the same) by 0.009 eV (1.1%), and more held layers by 0.01 eV (1.2%), where the percentages are of those energies' mean size.", "series": ["Thermal ALD on NiSi₂(111) with SiH3N(CH3)2, in which the metal's precursor changes", "Thermal ALD on NiSi₂(111) from Ni(EtCp)2, in which the co-reactant changes", "Thermal ALD from Ni(EtCp)2 and SiH3N(CH3)2, in which the film or its face changes"], "conditions": "Ni(EtCp)2 at 10 Pa for 2 s, then SiH3N(CH3)2 at 100 Pa for 10 s, each followed by 5 s in vacuum.", "method": {"slab": "The slab was cut from the crystal at rev-vdW-DF2's lattice (a = 5.437 Å), and is 10.9 Å thick, with its lowest 50% of atoms held and Si outermost. In rev-vdW-DF2 it had the lowest surface energy of 18 endings of 9 low-index faces that aren't polar, each in its smallest cell, at chemical potentials midway between those of the film's equilibria with its two neighbouring solids.", "dft": "Plane-wave PAW DFT in our DFT code. Each adsorbed fragment and each step was calculated alone on a slab about 11 to 14 Å wide. Learned potentials proposed poses and paths, and rev-vdW-DF2 gave the structures and the adsorbates' harmonic vibrations. r²SCAN+rVV10, optB88-vdW and RPBE are single points on those. optB88-vdW is close kin to rev-vdW-DF2, so their agreement shows little. RPBE has no dispersion, and can leave a molecule unbound on those structures, which acts as a false barrier to its landing, so its kinetics means little for bulky precursors.", "network": "The steps were listed by rule: the loss of each ligand, the scissions of small fragments, chosen transfers of H and of ligands, and the ways to volatile products. A step outside that list may be faster. A metal complex or silane that any of our cycles doses is taken only in the pose in which it lands, even where a step makes it on the face. Some have a form that is lower by 0.2 to about 2 eV, so such a step can be far too slow. A larger ligand breaks down only by the one or two routes that a rough search with the learned potential PET-MAD found easiest, and takes H in one order. That choice matters: for one Ru precursor, adding other cycles' carbon fragments cut the growth 7 to 600 times, and the precursor's own deposition thousands of times.", "rates": "Harmonic transition-state theory, on the adsorbates' own modes less a saddle's lowest, with those under 50 cm⁻¹ raised to that, and ideal gases with their full entropy. There's no tunnelling, and equivalent paths count once. Diffusion and a molecule's landing in its adsorbed state are assumed to have no barrier. An atom joins or leaves a solid, with no barrier, as a bare adatom. On a flat face a lone one usually lies well above the solid, so the last ligand may leave more easily at a real step or island. A metal atom can also do so with one of the face's O, as at a kink, and in a further run with one halogen. Either can give etching, which may or may not be real. Where DFT's layers of a compound film's own elements, or of Al or Zn, gather into islands, atoms also pass straight between those and the solids, which can speed etching as well as growth, though a step's values are a lone adatom's. Other atoms first have to leave theirs.", "simulation": "Our own mean-field rate equations, with 15 sites a nm² and nothing fitted to measurements, ran from the clean face for up to 100 cycles. Residues can go on building up for thousands, so even a growth that isn't marked as still changing may later fall, or stop. By-products never return, one with a metal, Si or B but no C or H leaves no faster than its vapour pressure in that functional allows (where it isn't also a reactant, and the calculated solids and 100 Pa of O2 can make it up; RPBE's is often many powers of ten above the others', and can give false etching), and the face keeps its structure. In a cycle, residues stay on top and block the face, and a solid that their chemical potentials favour is only noted. The precursor was also run by itself, on the steps that all its cycles on this face share, and once more with its metal's carbides, nitrides, oxides and phosphides free to grow and one atomic layer of the film within reach. Any carbon of its own can also become graphite, with no barrier, in a third such run, and in no other. In those three its own O, and its N except on a nitride, are crowded as its other fragments are. No other solid has a surface of its own, so the model can miss the growth of an oxide that ends a real window. The cycles ended sooner only where they repeated exactly, or were very slow to integrate. Any others are marked as still changing if their deposit varied by over 5% plus 0.005 atoms a nm² in the last 30, unless they swing. A swing's mean can depend on the time steps. The metal and each calculated compound of the film's two elements can grow, with no barrier to nucleation or to mixing, though a bare metal atom reaches a compound only through its pure solid, and one atomic layer of the earlier film can react in each cycle, or in the whole of a reactant's run by itself. Many windows rest on that depth. Si or B that nothing takes up stays adsorbed, so its dose limits itself by assumption. Bare foreign adatoms that are under 1e-20 a site name no solid, unless the face also holds islands of them, or bare carbon chains.", "crowding": "A fragment's binding weakens as in DFT's layers of it, or of one with the same two or more atoms other than H, and steeply beyond the densest, which a small cell can make too sharp for a large ligand. Any other, and NH3, is raised by the layer's spreading pressure times its van der Waals footprint, and if it's volatile by at most its binding. Any attraction in DFT's layers is left out, unless single atoms gather into islands. A gas with a calculated vapour pressure counts as volatile above 1e-4 Pa, a sharp switch that can itself start or stop the growth. Only this cycle's own layers lend their curves, so another cycle on this face may crowd the same fragment differently. A molecule that may lie on top of the layer takes almost no room, so one that evaporates slowly can pile up past a layer. A metal complex's saddle is raised as its reactants are, and any other by the mean of its two sides. There are no hydrogen bonds between unlike species, so NH3 and H2O are hindered too much. In 5678 of our rev-vdW-DF2 calculations of a fragment or a saddle in a layer of another, made after this rule was chosen, the mean rise was 0.52 eV, and 0.80 eV by this rule, whose mean error was 0.50 eV (77% of the rises' mean size). 40% of those layers were of O, CO, Cl or F, and 75% on pure metals. A full layer can jam, since a step's products need their whole size in it, which can give a false lack of growth. Growth can be very sensitive to those sizes: making one residue 7% smaller cut one cycle's a hundredfold, and giving fragments that differ only in H their own sizes, in place of one, moved some onsets by over 200 K, in several functionals alike. The model also assumes that H crowds only H, that bare metal atoms crowd only each other, that a co-reactant's own O, N, halogen, Si, B, Al or Zn species crowd only each other (but for O beside a halide or oxide precursor), and that all the rest crowd each other. In DFT's layers those groups do crowd each other. The assumption stands in for a real layer's defects and for reactions on top of it, so the groups' amounts can add up to more than a real face holds. One further run has a single group. Where a layer was calculated in two cells, and its lone fragment binds more strongly in the wider one than in the narrower, that gain is left out, as is any smaller repulsion."}, "checks_against_measurements": ["This model missed our pass mark against published processes (70% of each outcome right, and temperatures within 50 K, better than guessing their median and 75% in order). So did an earlier version, whose cases guided its changes. It ran at its own doses, on flat faces, and is fitted to no case, but wasn't built blind to any. Growth counted, self-limited or not, at any temperature that the paper tried, unless one foreign solid stayed favoured. The figures are rev-vdW-DF2's. Its new cases are too few for a pass. Of 6 processes that grew the metal, it grew it in 3, but all of those are just old cases with one more dose. In 6 that grew an oxide or a nitride, it grew no metal, but nothing else either. For 7 precursors, its temperatures of decomposition were a mean 219 K from the published ones (42% of the absolute temperature; +162 K with its sign), or 120 K (23%; +40 K) if their carbon can become graphite, against 85 K for guessing their median. Many of the published ones are only upper bounds, and one is disputed. On the old cases, which are no test of the changes, it grew the metal in 19 of the 24 that did (RPBE in 4, and rev-vdW-DF2 in 2 if every adsorbate crowds every other), and wrongly in 3 of the 11 that didn't. It was off by 78 K (16%; +58 K) in 18 lowest reported temperatures of growth, against 47 K for guessing, and by 267 K (50%; +255 K) in 8 of decomposition, or 126 K (24%; +37 K) with graphite, against 86 K. Temperatures outside 50 to 650 °C count as those ends, and without graphite 9 of the 15 precursors didn't decompose below 650 °C. Most of the processes that grew the metal burn the ligands of Ru, Rh or Ir, and none confirms the model's growth from a chloride, or of a silicide or an aluminide.", "Against the tabulated enthalpies of 26 whole reactions of 12 precursors (halides, carbonyls and RuO₄), for each molecule of precursor, the mean absolute error was 1.57 eV (47% of the mean size) in rev-vdW-DF2, 1.59 (47%) in r²SCAN+rVV10, 1.94 (57%) in optB88-vdW and 1.76 (52%) in RPBE. Every one was too far uphill in every method, so the methods' spread doesn't show this error. VASP repeated three of them in all but RPBE, and was a further 0.05 to 0.36 eV uphill (2% to 13% of the error). In rev-vdW-DF2, 93 differences between them of over 0.3 eV (5.1 on average) were 15% off, and 95% had the right sign. So rev-vdW-DF2 missed our pass mark (0.5 eV and 15%). For 3 that burn two precursors' ligands, the mean absolute error was 5.53 eV (8.9% of the mean size) in rev-vdW-DF2, 4.46 (7.1%) in r²SCAN+rVV10, 5.67 (9.1%) in optB88-vdW and 4.88 (7.8%) in RPBE. So rev-vdW-DF2 missed our pass mark (the same).", "Against 15 barriers of small molecules on Ru, Rh, Ir and NiAl, derived from measurements (three are those of functionals that match molecular beams, one of them RPBE), the mean absolute error was 0.41 eV (46% of the mean size) in rev-vdW-DF2, 0.50 (55%) in r²SCAN+rVV10, 0.35 (39%) in optB88-vdW and 0.16 (18%) in RPBE. On average rev-vdW-DF2 put the 7 from the gas 0.56 eV (77%) too low, the 5 splittings on the surface 0.29 eV (31%) too low and the 3 recombinations 0.28 eV (22%) too high. In rev-vdW-DF2, 29 differences between them of over 0.2 eV (0.87 on average) were 58% off, and 86% had the right sign. So rev-vdW-DF2 missed our pass mark (0.2 eV and 25%, with differences under 50% off and 85% right in sign). RPBE met it. Trends between faces are barely tested. No measured case had a halogen, a precursor or a large ligand, or was on Mo or a silicide.", "Against 9 binding energies of H, O and small molecules on Ru, Rh and Ir, derived from measurements, the mean absolute error was 0.33 eV (29% of the mean size) in rev-vdW-DF2, 0.49 (43%) in r²SCAN+rVV10, 0.33 (29%) in optB88-vdW and 0.29 (25%) in RPBE. In rev-vdW-DF2, all of them were too strong. RPBE's error is mostly that of NH₃ and two alkanes, which it binds too weakly or not at all. In rev-vdW-DF2, 7 differences between them of over 0.2 eV (0.61 on average) were 25% off, and 100% had the right sign. So rev-vdW-DF2 missed our pass mark (0.2 eV and 25%, with differences under 50% off and 85% right in sign). Trends between faces are barely tested. No measured case had a halogen, a precursor or a large ligand, or was on Mo or a compound."], "this_network": {"fragments": 89, "steps": {"with a saddle": 120, "with no saddle on their lowest proposed path": 2, "with an estimated top": 5}, "layers": 16}, "how_steps_are_given": "Each functional's list is the reaction energy and the barrier (electronic, in eV), and log10 of the rate constant per second at 200, 300 and 400 °C. All are for the bare face, and count from reactants that lie apart, so crowding changes them. A rate is the constant times each reactant's coverage, and a landing's is for one site at its dose's pressure. The bonds and the prefactor are rev-vdW-DF2's, and the prefactor goes with the electronic barrier at 300 °C. The lists of fastest steps rank only scissions, chosen transfers and desorption, and not additions or most other reverse steps, which may be faster.", "cycle": {"simulation": "rev-vdW-DF2's at 150 °C", "outcome": "growth; the deposit rises steeply with a longer dose of Ni(EtCp)2, to several layers", "its last cycle's balance for each Ni atom, to two figures, without traces but with side reactions, which an endless supply of gas can make huge": "Ni(EtCp)2(g) + 2 SiH3N(CH3)2(g) → NiSi2(s) + 0.37 cyclo[C(CH2CH3)CH2CH2CH2CH](g) + 0.65 EtCpH(g) + 0.98 cyclo[C(CHCH3)CHCHCHCH](g) + 2 HN(CH3)2(g) + 1.6 H2(g)", "route": "One closed route along that cycle's net flows, for one unit of NiSi2. Others run beside it, so its net reaction needn't be the balance.", "net": {"reaction": "Ni(EtCp)2(g) + 2 SiH3N(CH3)2(g) → NiSi2(s) + 2 cyclo[C(CHCH3)CHCHCHCH](g) + 2 HN(CH3)2(g) + 3 H2(g)", "electronic energy, and free energy at 200, 300 and 400 °C with each gas at 1 bar, in eV": {"rev-vdW-DF2": [0.54, -2.11, -2.6, -3.11], "r²SCAN+rVV10": [1.15, -1.5, -2.0, -2.5], "optB88-vdW": [0.86, -1.78, -2.28, -2.78], "RPBE": [0.23, -2.42, -2.92, -3.42]}, "agreement": "The functionals agree on the sign at 300 °C, where they differ by up to 0.92 eV, or 38% of its mean size.", "by_other_methods": {"about": "Enthalpy at 298 K, partly from measurement. The gases and the solid's free atoms are in each method, in Gaussians, with rev-vdW-DF2's vibrations. The atoms condense by their elements' measured enthalpies of sublimation (CRC Handbook, 2000), and a compound forms from its elements in rev-vdW-DF2. It has no spin–orbit coupling, whose lowering of a heavy atom would put deposition further downhill. No rate or simulation uses it. Against the tabulated enthalpies of 12 reductions of gaseous halides and oxides by H₂, the mean absolute error was 0.46 eV (20% of the mean size) in ωB97M-V, 0.55 (23%) in ωB97M(2) and 0.35 (15%) in CCSD(T). So ωB97M-V missed our pass mark (0.5 eV and 15%). On the 26 reactions by which the slabs' methods were checked, the mean absolute error was 0.72 eV (21% of the mean size) in ωB97M-V, 0.85 (25%) in ωB97M(2) and 0.32 (9.4%) in CCSD(T). On the 3 that burn ligands, the mean absolute error was 1.68 eV (2.7% of the mean size) in ωB97M-V, 1.68 (2.7%) in ωB97M(2) and 0.32 (2.1%) in CCSD(T) (on the 1 that gave a value). No scored case had Rh or Ir. The double hybrid ωB97M(2) can break down on Ni and Co complexes: it gives 4.0 eV for Ni(CO)4 → Ni + 4 CO, over twice CCSD(T)'s 1.9. No scored case had Co.", "enthalpy_at_25_°C_eV": {"ωB97M-V": 0.9, "ωB97M(2)": 1.75}}}, "doses": [{"dose": "Ni(EtCp)2", "sum": "Ni(EtCp)2(g) + 2 Si* → NiSi2(s) + 2 cyclo[C(CHCH3)CHCHCHCH](g) + 2 H*", "steps": [{"step": "Ni(EtCp)2(g) → Ni(EtCp)2*", "rev-vdW-DF2": [-1.56, 0.0, 3.7, 3.7, 3.6], "r²SCAN+rVV10": [-1.45, 0.0, 3.7, 3.7, 3.6], "optB88-vdW": [-1.65, 0.0, 3.7, 3.7, 3.6], "RPBE": [-0.11, 0.0, -3.0, -3.0, -2.9]}, {"step": "Ni(EtCp)2* → Ni(cyclo[C(CHCH3)CHCHCHCH])(EtCp)* + H*", "rev-vdW-DF2": [-1.51, 0.62, 8.2, 9.0, 9.7], "r²SCAN+rVV10": [-1.64, 0.68, 7.5, 8.5, 9.2], "optB88-vdW": [-1.59, 0.62, 8.1, 9.0, 9.7], "RPBE": [-0.67, 0.62, 8.2, 9.1, 9.7], "bonds_at_the_saddle": "C–H 1.62 Å", "log10_prefactor": 14.5}, {"step": "Ni(cyclo[C(CHCH3)CHCHCHCH])(EtCp)* → Ni(EtCp)* + cyclo[C(CHCH3)CHCHCHCH]*", "rev-vdW-DF2": [-0.72, 0.05, 12.0, 12.1, 12.2], "r²SCAN+rVV10": [-0.71, 0.05, 12.0, 12.1, 12.2], "optB88-vdW": [-0.6, 0.04, 12.1, 12.2, 12.3], "RPBE": [-0.84, 0.02, 12.4, 12.4, 12.4], "bonds_at_the_saddle": "Ni–C 2.87 Å", "log10_prefactor": 12.5}, {"step": "Ni(EtCp)* → Ni* + (EtCp)*", "rev-vdW-DF2": [0.32, 0.7, 5.7, 6.9, 7.8], "r²SCAN+rVV10": [0.36, 0.81, 4.5, 6.0, 7.0], "optB88-vdW": [0.27, 0.67, 6.0, 7.2, 8.1], "RPBE": [0.17, 0.68, 5.9, 7.2, 8.0], "bonds_at_the_saddle": "Ni–C 2.74 Å", "log10_prefactor": 13.1}, {"step": "(EtCp)* → cyclo[C(CHCH3)CHCHCHCH]* + H*", "rev-vdW-DF2": [-0.36, 0.75, 5.7, 6.8, 7.6], "r²SCAN+rVV10": [-0.5, 0.72, 5.9, 7.0, 7.8], "optB88-vdW": [-0.33, 0.8, 5.1, 6.3, 7.2], "RPBE": [-0.09, 0.98, 3.2, 4.7, 5.9], "bonds_at_the_saddle": "C–H 1.56 Å", "log10_prefactor": 13.3}, {"step": "cyclo[C(CHCH3)CHCHCHCH]* → cyclo[C(CHCH3)CHCHCHCH](g)", "times": "2", "rev-vdW-DF2": [2.21, 2.21, -4.0, 0.0, 2.8], "r²SCAN+rVV10": [2.45, 2.45, -6.5, -2.1, 1.0], "optB88-vdW": [2.22, 2.22, -4.1, -0.1, 2.7], "RPBE": [0.88, 0.88, 10.2, 11.7, 12.7], "log10_prefactor": 19.4}, {"step": "Ni* → Ni(s)", "reaction_energy_eV": {"rev-vdW-DF2": 0.28, "r²SCAN+rVV10": 0.28, "optB88-vdW": 0.23, "RPBE": 0.4}}, {"step": "1/2 Ni(s) + Si* → 1/2 NiSi2(s)", "times": "2", "reaction_energy_eV": {"rev-vdW-DF2": -0.59, "r²SCAN+rVV10": -0.73, "optB88-vdW": -0.47, "RPBE": -0.49}}]}, {"dose": "SiH3N(CH3)2", "sum": "2 SiH3N(CH3)2(g) + 2 H* → 2 HN(CH3)2(g) + 3 H2(g) + 2 Si*", "steps": [{"step": "SiH3N(CH3)2(g) → SiH3N(CH3)2*", "times": "2", "rev-vdW-DF2": [-0.93, 0.0, 5.0, 4.9, 4.9], "r²SCAN+rVV10": [-1.06, 0.0, 5.0, 4.9, 4.9], "optB88-vdW": [-0.97, 0.0, 5.0, 4.9, 4.9], "RPBE": [0.16, 0.16, -2.8, -2.2, -1.8]}, {"step": "SiH3N(CH3)2* → SiH2N(CH3)2* + H*", "times": "2", "rev-vdW-DF2": [-0.44, 0.28, 9.4, 9.8, 10.1], "r²SCAN+rVV10": [-0.59, 0.29, 9.2, 9.7, 10.0], "optB88-vdW": [-0.43, 0.33, 8.9, 9.4, 9.7], "RPBE": [-0.47, 0.32, 8.9, 9.4, 9.8], "bonds_at_the_saddle": "Si–H 1.58 Å", "log10_prefactor": 12.2}, {"step": "SiH2N(CH3)2* → N(CH3)2* + SiH2*", "times": "2", "rev-vdW-DF2": [0.02, 0.31, 10.6, 11.1, 11.5], "r²SCAN+rVV10": [0.0, 0.32, 10.5, 11.0, 11.4], "optB88-vdW": [0.05, 0.33, 10.4, 10.9, 11.4], "RPBE": [-0.12, 0.3, 10.7, 11.2, 11.6], "bonds_at_the_saddle": "N–Si 2.97 Å", "log10_prefactor": 13.8}, {"step": "SiH2* → SiH* + H*", "times": "2", "rev-vdW-DF2": [-0.1, 0.39, 9.5, 10.1, 10.5], "r²SCAN+rVV10": [-0.14, 0.42, 9.1, 9.8, 10.3], "optB88-vdW": [-0.12, 0.42, 9.2, 9.9, 10.3], "RPBE": [-0.13, 0.37, 9.7, 10.3, 10.7], "bonds_at_the_saddle": "Si–H 1.98 Å", "log10_prefactor": 13.5}, {"step": "SiH* → Si* + H*", "times": "2", "note": "Its lowest proposed path only rose, with no saddle, so the barrier is a lower bound for that path.", "rev-vdW-DF2": [-0.28, 0.14, 11.8, 12.0, 12.2], "r²SCAN+rVV10": [-0.3, 0.19, 11.3, 11.6, 11.8], "optB88-vdW": [-0.32, 0.14, 11.8, 12.0, 12.2], "RPBE": [-0.33, 0.14, 11.8, 12.0, 12.1], "log10_prefactor": 13.2}, {"step": "N(CH3)2* + H* → HN(CH3)2*", "times": "2", "rev-vdW-DF2": [0.13, 1.17, 0.4, 2.5, 4.0], "r²SCAN+rVV10": [0.18, 1.34, -1.4, 1.0, 2.7], "optB88-vdW": [0.21, 1.24, -0.3, 1.9, 3.5], "RPBE": [0.13, 1.24, -0.4, 1.9, 3.4], "bonds_at_the_saddle": "N–H 1.55 Å", "log10_prefactor": 12.8}, {"step": "HN(CH3)2* → HN(CH3)2(g)", "times": "2", "rev-vdW-DF2": [1.17, 1.17, 5.7, 7.6, 8.9], "r²SCAN+rVV10": [1.34, 1.34, 3.8, 6.0, 7.6], "optB88-vdW": [1.19, 1.19, 5.5, 7.4, 8.8], "RPBE": [0.39, 0.39, 13.0, 13.1, 13.1], "log10_prefactor": 17.9}, {"step": "2 H* → H2*", "times": "3", "rev-vdW-DF2": [0.52, 1.32, 0.0, 2.3, 3.9], "r²SCAN+rVV10": [0.79, 1.58, -2.8, 0.0, 1.9], "optB88-vdW": [0.54, 1.36, -0.5, 1.9, 3.5], "RPBE": [0.45, 1.36, -0.5, 1.9, 3.5], "bonds_at_the_saddle": "H–H 1.08 Å", "log10_prefactor": 13.9}, {"step": "H2* → H2(g)", "times": "3", "rev-vdW-DF2": [0.05, 0.05, 11.3, 11.2, 11.1], "r²SCAN+rVV10": [0.04, 0.04, 11.4, 11.3, 11.2], "optB88-vdW": [0.06, 0.06, 11.1, 11.1, 11.0], "RPBE": [-0.02, 0.0, 12.0, 11.8, 11.6], "log10_prefactor": 11.6}]}]}, "competing_reactions": {"fastest_steps_of_each_reactant_and_ligand": {"Ni(EtCp)2*": [{"step": "Ni(EtCp)2* → Ni(cyclo[C(CHCH3)CHCHCHCH])(EtCp)* + H*", "values": "as above"}, {"step": "Ni(EtCp)2* → Ni(EtCp)2(g)", "rev-vdW-DF2": [1.56, 1.56, 4.3, 7.1, 8.9], "r²SCAN+rVV10": [1.45, 1.45, 5.4, 8.0, 9.7], "optB88-vdW": [1.65, 1.65, 3.4, 6.2, 8.2], "RPBE": [0.11, 0.11, 13.0, 13.1, 13.1], "log10_prefactor": 20.7}, {"step": "Ni(EtCp)2* → Ni(EtCp)* + (EtCp)*", "note": "Its top isn't a converged saddle, but is held where a learned potential's was.", "rev-vdW-DF2": [-1.87, 0.8, 5.4, 6.8, 7.8], "r²SCAN+rVV10": [-1.85, 0.81, 5.2, 6.7, 7.7], "optB88-vdW": [-1.85, 0.73, 6.1, 7.3, 8.3], "RPBE": [-1.41, 0.77, 5.6, 7.0, 7.9], "log10_prefactor": 13.8}], "SiH3N(CH3)2*": [{"step": "SiH3N(CH3)2* → SiH3N(CH3)2(g)", "rev-vdW-DF2": [0.93, 0.93, 9.1, 10.6, 11.6], "r²SCAN+rVV10": [1.06, 1.06, 7.8, 9.5, 10.7], "optB88-vdW": [0.97, 0.97, 8.7, 10.3, 11.4], "RPBE": [-0.16, 0.0, 13.0, 13.1, 13.1], "log10_prefactor": 18.8}, {"step": "SiH3N(CH3)2* → SiH2N(CH3)2* + H*", "values": "as above"}, {"step": "SiH3N(CH3)2* → N(CH3)2* + SiH3*", "note": "Its top isn't a converged saddle, but is held where a learned potential's was.", "rev-vdW-DF2": [-0.47, 0.41, 9.1, 9.7, 10.1], "r²SCAN+rVV10": [-0.55, 0.43, 8.9, 9.5, 10.0], "optB88-vdW": [-0.5, 0.45, 8.7, 9.4, 9.8], "RPBE": [-0.7, 0.4, 9.2, 9.8, 10.2], "log10_prefactor": 13.3}], "(EtCp)*": [{"step": "(EtCp)* → cyclo[C(CHCH3)CHCHCHCH]* + H*", "values": "as above"}]}, "the_precursor_alone": {"about": "One dose and purge of the precursor on the clean face at 400 °C, in rev-vdW-DF2's simulation.", "gases_given_off_less_taken_up_per_nm2": {"cyclo[C(CHCH3)CHCHCHCH](g)": 1600, "Ni(EtCp)2(g)": -820, "H2(g)": 770, "EtCpH(g)": 52, "cyclo[C(CH2CH3)CH2CH2CH2CH](g)": 0.013}, "left_on_each_nm2": {"Ni*": 16, "cyclo[C(CHCH)CCCHCH]*": 0.065}, "one_of_its_routes": "Ni(EtCp)2(g) → Ni(s) + 2 cyclo[C(CHCH3)CHCHCHCH](g) + H2(g)", "steps": [{"step": "Ni(EtCp)2(g) → Ni(EtCp)2*", "values": "as above"}, {"step": "Ni(EtCp)2* → Ni(cyclo[C(CHCH3)CHCHCHCH])(EtCp)* + H*", "values": "as above"}, {"step": "Ni(cyclo[C(CHCH3)CHCHCHCH])(EtCp)* → Ni(EtCp)* + cyclo[C(CHCH3)CHCHCHCH]*", "values": "as above"}, {"step": "Ni(EtCp)* → Ni(cyclo[C(CHCH3)CHCHCHCH])* + H*", "rev-vdW-DF2": [-0.09, 0.93, 5.0, 6.5, 7.6], "r²SCAN+rVV10": [-0.2, 0.99, 4.4, 6.0, 7.2], "optB88-vdW": [-0.13, 0.92, 5.1, 6.6, 7.7], "RPBE": [0.06, 0.94, 4.9, 6.4, 7.5], "bonds_at_the_saddle": "C–H 1.63 Å", "log10_prefactor": 14.7}, {"step": "Ni(cyclo[C(CHCH3)CHCHCHCH])* → Ni* + cyclo[C(CHCH3)CHCHCHCH]*", "rev-vdW-DF2": [0.05, 0.06, 11.7, 11.8, 11.9], "r²SCAN+rVV10": [0.06, 0.09, 11.4, 11.6, 11.7], "optB88-vdW": [0.06, 0.07, 11.7, 11.8, 11.9], "RPBE": [0.02, 0.07, 11.6, 11.7, 11.8], "bonds_at_the_saddle": "Ni–C 2.65 Å", "log10_prefactor": 12.4}, {"step": "cyclo[C(CHCH3)CHCHCHCH]* → cyclo[C(CHCH3)CHCHCHCH](g)", "times": "2", "values": "as above"}, {"step": "2 H* → H2*", "values": "as above"}, {"step": "H2* → H2(g)", "values": "as above"}, {"step": "Ni* → Ni(s)", "values": "as above"}]}, "by_thermodynamics": {"about": "Each reactant's most favourable overall reaction by itself or with the film, whatever its rate, among the calculated solids and this network's gases, by rev-vdW-DF2's free energy at 300 °C.", "Ni(EtCp)2": {"reaction": "15 NiSi2(s) + Ni(EtCp)2(g) → 16 NiSi(s) + 14 SiC(s) + 9 H2(g)", "electronic energy, and free energy at 200, 300 and 400 °C with each gas at 1 bar, in eV": {"rev-vdW-DF2": [-9.61, -14.82, -15.48, -16.17], "r²SCAN+rVV10": [-8.69, -13.9, -14.57, -15.25], "optB88-vdW": [-11.06, -16.27, -16.93, -17.62], "RPBE": [-4.65, -9.86, -10.52, -11.21]}, "agreement": "The functionals agree on the sign at 300 °C, where they differ by up to 6.41 eV, or 45% of its mean size."}, "SiH3N(CH3)2": {"reaction": "7/4 NiSi2(s) + SiH3N(CH3)2(g) → 1/4 Si3N4(s) + 7/4 NiSi(s) + 2 SiC(s) + 9/2 H2(g)", "electronic energy, and free energy at 200, 300 and 400 °C with each gas at 1 bar, in eV": {"rev-vdW-DF2": [-2.16, -4.37, -4.69, -5.01], "r²SCAN+rVV10": [-2.15, -4.36, -4.67, -5.0], "optB88-vdW": [-2.39, -4.6, -4.91, -5.24], "RPBE": [-0.97, -3.18, -3.5, -3.82]}, "agreement": "The functionals agree on the sign at 300 °C, where they differ by up to 1.41 eV, or 32% of its mean size."}}, "decomposition_in_the_gas": {"method": "Single points in Gaussian bases in our DFT code, on PBE0-D3(BJ) structures, for the single steps that a search with the learned potential OrbMol-v2 found likeliest. Saddles have transition-state theory's rates, and bonds that break without one a ceiling, from rejoining at every collision. The rates are for 10 Pa of the vapour in 100 Pa of N2, and are forward ones alone, so less is lost where the products rejoin. Surfaces, chains and routes of several steps aren't counted, and can be far faster. Against 5 measured rates of silanes' and aluminium alkyls' eliminations at high pressure, the rates were off by a mean factor of 18.1 in ωB97M-V, 19.8 in PBE0-D3(BJ) and 86.0 in r²SCAN-D4. As free-energy barriers, in ωB97M-V, 8 differences between them of over 0.2 eV (0.68 on average) were 29% off, and 100% had the right sign. So ωB97M-V missed our pass mark (tenfold, with differences under 50% off and 85% right in sign). No transition metal's rate was checked, nor the slowing at low pressure. These rates aren't in the simulation.", "Ni(EtCp)2": {"fastest_at_400_°C": "Ni(EtCp)2 → NiH(EtCp) + cyclo[C(CHCH3)CHCHCHCH]", "log10 of a ceiling on the calculated channels' forward rate per second at 200, 300 and 400 °C": {"ωB97M-V": [-12.8, -8.1, -4.6], "PBE0-D3(BJ)": [-11.4, -7.0, -3.7], "r²SCAN-D4": [-8.5, -4.0, -0.8], "ωB97M(2)": [-11.2, -6.0, -2.4]}}, "SiH3N(CH3)2": {"fastest_at_400_°C": "SiH3N(CH3)2 → SiHN(CH3)2 + H2", "log10 of the calculated channels' forward rate per second at 200, 300 and 400 °C": {"ωB97M-V": [-14.8, -9.8, -6.3], "PBE0-D3(BJ)": [-13.4, -8.7, -5.3], "r²SCAN-D4": [-12.9, -8.3, -4.9], "ωB97M(2)": [-15.8, -10.6, -7.0], "CCSD(T)": [-15.0, -10.0, -6.5]}}}}, "simulated_growth": {"about": "Simulated every 25 °C. Growth is the metal's atoms a nm² in the last cycle, and counts from 0.15. It's unlimited, as in chemical vapour deposition, if it's over 30 or if a dose of the precursor by itself still deposits over a quarter as much after 200 to 1,900 s of it, on the shared steps, which lack any traps or routes that this cycle's add. That deposit may then still be changing, by tenfold or more. What one reactant deposits otherwise is named at about that share, and etching is a net loss of the metal. Such rates assume an endless supply of gas. Self-limited growth needn't be saturated, since the cycle may clear the residues that stop a reactant by itself. A window is where growth is self-limited, the metal's share of the deposit is within 9 at.% of the film's, the precursor doesn't go on depositing with its residues, and no foreign solid is named. One is named only if it's favoured at the end of every dose (in unlimited growth, of the precursor's), among the elements and the incomplete set of compounds, nearly all binary, that were calculated. The face also has to hold over one atom a nm² of each of its foreign elements, even if only in whole ligands, so a solid may be favoured within a window too. Of several, the one that gains most for each of its atoms is named, though another may be more stable. Wherever growth passed those tests as self-limited, up to five cycles were also run with the precursor's dose 100 times as long, and likewise with that of any co-reactant with Al or Zn. The precursor's part of a deposit is its metal, and that co-reactant's is all the rest. Unless that part was then under 4.5 atoms a nm², or under 7.5 times the usual growth, whole runs followed with the dose 10 and 100 times as long, and one that swings gives its mean. A rise from one length to the next is steep if each usual dose's length adds over 0.15 atoms a nm², and over a quarter of the usual growth. Growth doesn't count as self-limited where that part passes 45 atoms a nm² (80 for the precursor on a metal, with a co-reactant of Si or B, or with one of Al or Zn where the precursor alone deposits under 0.15) with or after a steep rise, even if it then levels off. Where the hundredfold dose gave under 45, but over 13.5 and over 22.5 times the usual growth, a dose 1,000 times as long was run too, which counts only if its own rise is steep. All those runs start from the clean face, which a longer dose can poison sooner, so a rise can be missed. The amounts are given up to 400 °C, and not for the further runs. All four functionals put every checked deposition from a halide, a carbonyl or RuO4 too far uphill, by about half of its enthalpy's mean size, so a lack of growth, or etching, may be false even where they agree.", "doubt": "Any metal from the precursor by itself grows at this compound face's rates, though it would soon cover the face, so such growth may be false. The precursor's carbon has no sink in the model's main runs, so any that stays shuts the face, and limits the growth by assumption. A lack of deposition by the precursor alone, or a window's upper end, is therefore no sign that it's stable. In the other limit, if its carbon can also become graphite with no barrier, which may be too easy, the precursor alone first goes on depositing at 150 °C in rev-vdW-DF2. Only bare C atoms and chains become graphite, so any other fragments can jam the face, and delay that by over 100 K. Growth counts as self-limited at 500 to 550 °C in r²SCAN+rVV10, though it's unlimited at a lower temperature. Only thresholds tell the two apart, so it may still rise in step with the dose. In rev-vdW-DF2 at 225 to 375 °C a dose converts or removes nearly all of the main solid in the one layer within reach, so with a deeper reach it might go on. Near or below the simulated amounts of Ni*, DFT's layers rebuild the face or react, so their saturation is unsure, and a real face may go on reacting. Whether rev-vdW-DF2 has a window rests on which adsorbates are assumed to crowd each other.", "rev-vdW-DF2": {"outcomes": {"50 °C": "no growth of NiSi2", "75 °C": "self-limited growth, off the film's composition", "100 to 125 °C": "self-limited growth", "150 to 200 °C": "growth; the deposit rises steeply with a longer dose of Ni(EtCp)2, to several layers", "225 °C": "unlimited growth; a dose converts or removes nearly all of the main solid within reach, so the amounts may depend on that assumed depth", "250 to 375 °C": "unlimited growth, with solid C favoured; a dose converts or removes nearly all of the main solid within reach, so the amounts may depend on that assumed depth", "400 °C": "unlimited growth", "425 to 450 °C": "unlimited growth, with solid C favoured", "475 to 650 °C": "unlimited growth, with solid C favoured; a dose converts or removes nearly all of the main solid within reach, so the amounts may depend on that assumed depth"}, "°C": [100, 150, 200, 250, 300, 350, 400], "Ni in a cycle": [0.28, 1.9, 12, 70, 130, 340, 830], "Si in a cycle": [0.56, 3.7, 23, 140, 270, 670, 1600], "Ni from the precursor alone, with no sink for its carbon": [0.02, 0.21, 2.0, 13, 68, 270, 760], "Ni from the precursor alone, if its residues can form solids, and its carbon graphite, with no barrier": [0.02, 0.21, 2.0, 13, 68, 270, 750], "atoms a nm² in a cycle with longer doses of Ni(EtCp)2": {"100 °C": {"times as long": [1, 10, 100], "Ni": [0.28, 2.4, 6.3], "Si": [0.56, 4.8, 8.4]}, "125 °C": {"times as long": [1, 10, 100, 1000], "Ni": [0.73, 3.5, 25, 68], "Si": [1.5, 7.0, 33, 52]}, "150 °C": {"times as long": [1, 10, 100], "Ni": [1.9, 10, 60], "Si": [3.7, 21, 120]}, "175 °C": {"times as long": [1, 10, 100], "Ni": [4.5, 35, 120], "Si": [9.0, 69, 250]}, "200 °C": {"times as long": [1, 10, 100], "Ni": [12, 80, 250], "Si": [23, 160, 510]}}, "still_changing_in_the_last_cycle": "50 °C", "earlier_cycles_that_did_grow_where_the_last_doesn't,_if_ten_or_more": {"50 °C": 36}, "C left in broken ligands by its first dose": [18, 17, 15, 14, 7.8, 2.4, 0.48], "at_50_°C_where_the_cycles_give_no_growth": {"left_on_each_nm2": {"H*": 7.8, "N(CH3)2*": 4.6, "SiN(CH3)2*": 0.99, "SiHN(CH3)2*": 0.06}, "most_limiting_step": "SiN(CH3)2* + H* → HN(CH3)2* + Si*, in the dose and purge of SiH3N(CH3)2. Its barrier on the bare face is 0.93 eV. Made ten times faster both ways, it raises the growth a few cycles later from 0.04 to 0.29, the most of 15 tried that pile up no residue. Over the last 20 of 200 more cycles the mean growth is 0.35 with that haste, and 0.04 without."}}, "r²SCAN+rVV10": {"°C": [100, 150, 200, 250, 300, 350, 400], "Ni in a cycle": [0.08, 3.0, 1.1, 2.9, 11, 50, 95], "Si in a cycle": [0.11, 6.0, 2.1, 5.7, 23, 100, 190], "Ni from the precursor alone, with no sink for its carbon": [0, 0.0096, 0.02, 0.14, 1.1, 6.1, 22], "Ni from the precursor alone, if its residues can form solids, and its carbon graphite, with no barrier": [0, 0.0096, 0.02, 0.14, 1.1, 6.1, 22], "atoms a nm² in a cycle with longer doses of Ni(EtCp)2": {"175 °C": {"times as long": [1, 10, 100], "Ni": [0.76, 1.7, 7.3], "Si": [1.5, 3.3, 14]}, "200 °C": {"times as long": [1, 10, 100], "Ni": [1.1, 2.9, 15], "Si": [2.1, 5.8, 30]}, "225 °C": {"times as long": [1, 10, 100], "Ni": [1.7, 6.3, 47], "Si": [3.4, 13, 94]}, "250 °C": {"times as long": [1, 10, 100], "Ni": [2.9, 15, 88], "Si": [5.7, 31, 180]}, "275 °C": {"times as long": [1, 10, 100], "Ni": [5.3, 40, 120], "Si": [11, 81, 230]}, "300 °C": {"times as long": [1, 10, 100], "Ni": [11, 79, 180], "Si": [23, 160, 360]}, "325 °C": {"times as long": [1, 10, 100], "Ni": [25, 100, 320], "Si": [49, 200, 650]}}, "still_changing_in_the_last_cycle": "75 and 475 to 575 °C", "C left in broken ligands by its first dose": [18, 18, 18, 15, 11, 5.6, 5.2], "at_100_°C_where_the_cycles_give_no_growth": {"left_on_each_nm2": {"H*": 7.9, "N(CH3)2*": 4.5, "SiH3*": 0.42, "SiHN(CH3)2*": 0.083}, "most_limiting_step": "SiN(CH3)2* + H* → HN(CH3)2* + Si*, in the dose and purge of SiH3N(CH3)2. Its barrier on the bare face is 1.06 eV. Made ten times faster both ways, it raises the growth a few cycles later from 0.08 to 0.26, the most of 13 tried that pile up no residue. Over the last 20 of 200 more cycles the mean growth is 0.26 with that haste, and 0.079 without."}}, "optB88-vdW": {"outcomes": {"50 to 75 °C": "no growth of NiSi2", "100 °C": "self-limited growth, off the film's composition", "125 °C": "self-limited growth; a dose converts or removes nearly all of the main solid within reach, so the amounts may depend on that assumed depth", "150 to 175 °C": "unlimited growth", "200 to 225 °C": "unlimited growth; a dose converts or removes nearly all of the main solid within reach, so the amounts may depend on that assumed depth", "250 to 325 °C": "unlimited growth, with solid C favoured; a dose converts or removes nearly all of the main solid within reach, so the amounts may depend on that assumed depth", "350 °C": "unlimited growth, with solid C favoured", "375 °C": "unlimited growth", "400 to 425 °C": "unlimited growth, with solid C favoured", "450 to 500 °C": "unlimited growth", "525 to 650 °C": "unlimited growth, with solid C favoured; a dose converts or removes nearly all of the main solid within reach, so the amounts may depend on that assumed depth"}, "°C": [100, 150, 200, 250, 300, 350, 400], "Ni in a cycle": [0.59, 2.9, 20, 95, 260, 780, 2000], "Si in a cycle": [0.61, 5.7, 40, 190, 510, 1600, 4000], "Ni from the precursor alone, with no sink for its carbon": [0.098, 0.92, 7.1, 44, 200, 740, 2000], "Ni from the precursor alone, if its residues can form solids, and its carbon graphite, with no barrier": [0.098, 0.92, 7.1, 44, 200, 740, 2000], "atoms a nm² in a cycle with longer doses of Ni(EtCp)2": {"100 °C": {"times as long": [1, 10, 100], "Ni": [0.59, 0.86, 5.0], "Si": [0.61, 0.87, 3.1]}, "125 °C": {"times as long": [1, 10, 100], "Ni": [2.5, 6.5, 32], "Si": [3.8, 7.2, 20]}}, "earlier_cycles_that_did_grow_where_the_last_doesn't,_if_ten_or_more": {"50 °C": 33, "75 °C": 15}, "C left in broken ligands by its first dose": [24, 17, 13, 13, 7.0, 1.6, 0.19], "at_75_°C_where_the_cycles_give_no_growth": {"left_on_each_nm2": {"H*": 7.8, "N(CH3)2*": 4.6, "Si*": 0.38, "SiN(CH3)2*": 0.36}, "most_limiting_step": "N(CH3)2* + H* → HN(CH3)2*, in the dose and purge of SiH3N(CH3)2. Its barrier on the bare face is 1.24 eV. Made ten times faster both ways, it raises the growth a few cycles later from 0.12 to 0.22, the most of 14 tried that pile up no residue. Over the last 20 of 200 more cycles the mean growth is 0.2 with that haste, and 0.12 without."}}, "RPBE": {"outcomes": {"50 to 650 °C": "no growth of NiSi2"}, "°C": [100, 150, 200, 250, 300, 350, 400], "Ni in a cycle": [0, 0, 0, 0, 0, 0, 0], "Si in a cycle": [0, 0, 0, 0, 0, 0, 0], "Ni from the precursor alone, with no sink for its carbon": [0, 0, 0, 0, 0, 0, 0], "Ni from the precursor alone, if its residues can form solids, and its carbon graphite, with no barrier": [0, 0, 0, 0, 0, 0, 0], "C left in broken ligands by its first dose": [0, 0, 0, 0, 0, 0, 0], "at_400_°C_where_the_cycles_give_no_growth": {"left_on_each_nm2": {"Si*": 1.5}, "most_limiting_step": "Ni(EtCp)2* → Ni(cyclo[C(CHCH3)CHCHCHCH])(EtCp)* + H*, in the dose and purge of Ni(EtCp)2. Its barrier on the bare face is 0.62 eV. Made ten times faster both ways, it raises the growth a few cycles later from 1.2e-05 to 0.00012, the most of 15 tried that pile up no residue. Over the last 20 of 200 more cycles the mean growth is 0.00012 with that haste, and 1.2e-05 without."}}, "rev-vdW-DF2, if every adsorbate crowds every other": {"50 to 625 °C": "no growth of NiSi2", "650 °C": "unlimited growth, with solid C favoured; a dose converts or removes nearly all of the main solid within reach, so the amounts may depend on that assumed depth"}}, "one_simulated_cycle": {"about": "Cycle 22 of rev-vdW-DF2's simulation at 150 °C, on each nm². Only the largest amounts are given.", "doses": [{"dose": "Ni(EtCp)2", "gases_given_off_less_taken_up": {"Ni(EtCp)2(g)": -1.9, "cyclo[C(CHCH3)CHCHCHCH](g)": 1.4, "HN(CH3)2(g)": 0.96, "H2(g)": 0.56, "EtCpH(g)": 0.38, "cyclo[C(CH2CH3)CH2CH2CH2CH](g)": 0.067, "SiH3N(CH3)2(g)": 0.05}, "left_after_its_purge": {"Si*": 12, "H*": 3.1, "cyclo[C(CHCH3)CHCHCHCH]*": 2.4}, "change_in_solids": {"NiSi2(s)": 1.9}}, {"dose": "SiH3N(CH3)2", "gases_given_off_less_taken_up": {"SiH3N(CH3)2(g)": -3.8, "HN(CH3)2(g)": 2.7, "H2(g)": 2.5, "EtCpH(g)": 0.83, "cyclo[C(CH2CH3)CH2CH2CH2CH](g)": 0.63, "cyclo[C(CHCH3)CHCHCHCH](g)": 0.39, "CH3NCH2(g)": 0.021}, "left_after_its_purge": {"Si*": 16, "H*": 2.6, "N(CH3)2*": 1.0, "cyclo[C(CHCH3)CHCHCHCH]*": 0.57}, "change_in_solids": {}}]}, "simulated_window_up_to_400_°C": {"rev-vdW-DF2": "100 to 125 °C", "r²SCAN+rVV10": "125 to 200 °C", "optB88-vdW": "125 °C", "RPBE": "none", "agreement": "The functionals disagree on whether there is one.", "rev-vdW-DF2, if every adsorbate crowds every other": "none", "what the precursor's own deposition leaves of each window if its carbon can also become graphite with no barrier": {"rev-vdW-DF2": "100 to 125 °C", "r²SCAN+rVV10": "125 to 200 °C", "optB88-vdW": "125 °C"}, "self-limited growth, without the window's other conditions": {"rev-vdW-DF2": "75 to 125 °C", "r²SCAN+rVV10": "125 to 200 °C", "optB88-vdW": "100 to 125 °C", "RPBE": "none"}}}